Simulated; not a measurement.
{"formula": "SrAcCu2F8", "space_group": "I-4", "property": "magnetic ground state among collinear orders", "method": {"name": "r²SCAN", "program": "dft", "known_error": "On oxides and halides that come out as metals without a U in our tests, it told rightly whether a magnet has a net moment or is an antiferromagnet in 25 of 44, and gave moments to 32 of 38 that have no magnetic order."}, "notes": ["The moments are spins alone, and a site's is that within a sphere whose radius is about 0.4 of its atom's shortest bond.", "A label such as Cu1 counts that element's sites, in the structure's order.", "The values with spin–orbit coupling rest on a further run, with no atom moved and the spins started along c. All the others leave it out.", "Without a U, r²SCAN can turn an insulating oxide or halide with moments into a metal.", "r²SCAN can give a metal moments that are too large, or that the real one lacks, and can choose the wrong order."], "caution": "Some of these results are doubtful; see the notes after them.", "structure": {"cell": {"a": 5.652, "c": 11.495}, "sites": [["Sr", "2a", 0, 0, 0], ["Cu", "2b", 0, 0, 0.5], ["Cu", "2c", 0, 0.5, 0.25], ["Ac", "2d", 0, 0.5, 0.75], ["F", "8g", 0.1454, 0.2145, 0.1793], ["F", "8g", 0.1503, 0.7174, 0.5715]], "relaxed_in": "r²SCAN", "starting_structure": "a calculated one from the Alexandria database"}, "values": {"magnetic_order": "ferromagnetic", "kind_of_order_is_decided_in_this_method": false, "net_moment_μB_per_formula_unit": 1.0, "magnetisation_T": 0.063, "site_moments_μB": {"Cu1": 0.43, "Cu2": 0.43}, "spin_polarisation_at_fermi_level_percent": -100, "whole_band_gap_of_the_insulating_spin_eV": 3.68, "with_spin_orbit": {"sizes_of_spin_moments_μB": {"Cu": 0.43}, "net_spin_moment_μB_per_formula_unit": 0.99}, "without_it_on_the_same_k_points": {"sizes_of_spin_moments_μB": {"Cu": 0.43}, "net_spin_moment_μB_per_formula_unit": 1.0}, "list_of_orders": [{"order": "parallel spins", "energy_meV_per_magnetic_atom": 0}, {"order": "spins opposed in 3/4 of the Cu1–Cu2 pairs at 4.03 Å, half of the Cu1–Cu1 pairs at 5.65 Å and half of the Cu2–Cu2 pairs at 5.65 Å", "energy_meV_per_magnetic_atom": 1.7}, {"order": "spins opposed in half of the Cu1–Cu2 pairs at 4.03 Å, none of the Cu1–Cu1 pairs at 5.65 Å and none of the Cu2–Cu2 pairs at 5.65 Å", "energy_meV_per_magnetic_atom": 2.9}, {"order": "spins opposed in all of the Cu1–Cu2 pairs at 4.03 Å, none of the Cu1–Cu1 pairs at 5.65 Å and none of the Cu2–Cu2 pairs at 5.65 Å", "energy_meV_per_magnetic_atom": 5.7}]}, "ground_state": {"method": "r²SCAN", "program": "dft", "energy_above_hull_meV_per_atom": 117}, "notes_on_the_results": {"notes": ["By their coarse meshes of k-points, the list's energies can be several meV off.", "The polarisation is averaged over about 0.1 eV, and is negative since it favours the minority spin.", "The magnetic order is undecided, since the lowest states are too close to rank with confidence. One of them has opposed spins and no net moment, and the values are for another.", "This is the lowest state found from 12 collinear starts. The list's distances and energies, per Cu, are from rougher runs with fewer k-points, on the structure relaxed from parallel spins. With the full k-points, and relaxed only where that promised a gain, the best other state lies 1.7 meV per Cu higher. The list leaves out further states, from +3.1 up.", "The Cu ions lie on a symmetry axis and, by a rough count from the net moment, may have their d level partly filled. Uniform strains that split it led to no clearly lower state, but no run started from a Jahn–Teller distortion that alternates from ion to ion. So r²SCAN could have missed a gap that needs such a distortion, or an order of the orbitals or charges.", "The ground state's Fermi level lies less than 0.1 eV above a gap of about 0.9 eV, with 1 electron between them for every 12 atoms, and less than 0.1 eV below a gap of about 2.3 eV, with 1 hole between them for every 12 atoms. It is a half-metal, with its gap in the majority spin."]}}